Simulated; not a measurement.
{"step": "Rh(acac)(cod)* → Rh(cod)* + acac*", "abbreviations": {"acac": "acetylacetonate, C5H7O2", "cod": "1,5-cyclooctadiene, C8H12"}, "face": "Rh(211)", "about": "Part of a network of reactions for the thermal atomic layer deposition of Rh on itself. The slab was cut from the crystal at rev-vdW-DF2's lattice (a = 3.811 Å), and is 8.4 Å thick, with its lowest 50% of atoms held. It has (111) terraces three atoms wide, between (100) steps. In rev-vdW-DF2's tests of this slab with Cl, CO and an adatom, a finer k-mesh than the energies' moved an energy of adsorption by up to 0.02 eV (1.3%), a wider cell (where the site was the same) by 0.006 eV (0.4%), and more held layers by 0.03 eV (1.7%), where the percentages are of those energies' mean size. The clean slab has no moment in rev-vdW-DF2, but r²SCAN+rVV10 has a magnetic state that is 2 meV an atom lower, which isn't used.", "method": "Plane-wave PAW DFT in our DFT code. rev-vdW-DF2 made the structures and vibrations, from starts that learned potentials proposed, and r²SCAN+rVV10, optB88-vdW and RPBE are single points on those structures. optB88-vdW is close kin to rev-vdW-DF2, so their agreement shows little, and RPBE has no dispersion, so it binds large fragments too weakly. A star marks what is adsorbed. Each fragment is alone in its cell on a clean face, where a film that grows is crowded and rough. Energies are electronic, with no zero-point energy unless they say so. The slab is Rh120, with its lowest 60 atoms held, in a cell of 1.78 nm² by 27.5 Å, with a dipole correction. Its k-mesh is 2×2 shifted for structures and 2×2 shifted for energies, which are extrapolated from a Gaussian smearing of 0.2 eV. Each energy had a search for lower electronic states. rev-vdW-DF2's also tested for a magnet, and the other methods have spin only where it found one. Wavenumbers are with the slab held still, so by the reduced mass the stretch of a bond to one of its atoms is too low, by up to about half where that atom is much the lighter. Reactants and products are each at their lowest found, and apart, from runs that aren't among those timed here. For a metal complex that any cycle doses, a whole silane, H2, O2, O3 and N2O, that is only among the forms in which it lands from the gas. Free molecules and solids were relaxed in rev-vdW-DF2 too, in cells and meshes of their own, and each method has one cutoff for them and the slab. Atoms count as bonded within 1.22 times the sum of their covalent radii plus 0.1 Å, and hollows of different stacking aren't told apart.", "search": "The learned potential PET-MAD began 32 scans, and refined the lowest, which it also tried at 24 other places. Another learned potential climbed from 32 copies of the lowest tops. A second search began from a low pose of Rh(acac)(cod)* that DFT had relaxed. DFT tried 3 of the lowest paths, and a lower one may exist. Moves between sites and conformers are taken to be faster than the step. One calculator jumped between all these structures, which is the likely cause of any warning on its trajectory's energy.", "known_errors": ["Against 15 barriers of small molecules on Ru, Rh, Ir and NiAl, derived from measurements (three are those of functionals that match molecular beams, one of them RPBE), the mean absolute error was 0.41 eV (46% of the mean size) in rev-vdW-DF2, 0.50 (55%) in r²SCAN+rVV10, 0.35 (39%) in optB88-vdW and 0.16 (18%) in RPBE. On average rev-vdW-DF2 put the 7 from the gas 0.56 eV (77%) too low, the 5 splittings on the surface 0.29 eV (31%) too low and the 3 recombinations 0.28 eV (22%) too high. In rev-vdW-DF2, 29 differences between them of over 0.2 eV (0.87 on average) were 58% off, and 86% had the right sign. So rev-vdW-DF2 missed our pass mark (0.2 eV and 25%, with differences under 50% off and 85% right in sign). RPBE met it. Trends between faces are barely tested. No measured case had a halogen, a precursor or a large ligand, or was on Mo or a silicide.", "In all 26 whole reactions that were checked against tabulated enthalpies (of metal halides, carbonyls and RuO₄), all four methods put the way from the gaseous precursor to the film too far uphill, by a mean 1.6 to 1.9 eV a molecule (47% to 57% of the mean size). Their spread doesn't show this error, and how it's shared among the steps is unknown.", "A random 162 steps were searched again on PET-MAD alone, about three times as hard and from another seed. In rev-vdW-DF2 its top was over 0.1 eV lower (about 14% of a typical barrier) in 24, and that much higher in 11. Only 10 of the lower ones were converged saddles that lead to the products, and those were at most 0.5 eV lower.", "As a test of the program alone, VASP made r²SCAN+rVV10 single points on the same structures for 1099 steps of smaller fragments without spin. Its barriers differed from our DFT code's by a mean 0.004 eV (0.6% of their mean size), and by at most 0.03."], "outcome": "The top is a saddle that was converged on DFT's forces, with a negative curvature along its mode. DFT relaxations from its two sides gave the structures before and after it. Those could stop at 0.05 eV/Å, so either may be a shelf and no true minimum.", "top_above_the_reactants_eV": {"rev-vdW-DF2": 0.23, "r²SCAN+rVV10": 0.29, "optB88-vdW": 0.22, "RPBE": 0.25, "range": "0.07 eV, 28% of their mean size (0.07 eV without RPBE)"}, "top_above_the_free_molecule_eV": {"rev-vdW-DF2": -3.28, "r²SCAN+rVV10": -3.96, "optB88-vdW": -3.24, "RPBE": 0.09, "range": "4.05 eV, 153% of their mean size (0.72 eV without RPBE)", "signs": "differ, but only by RPBE's"}, "reaction_energy_eV": {"rev-vdW-DF2": -0.76, "r²SCAN+rVV10": -0.7, "optB88-vdW": -0.8, "RPBE": -1.26, "range": "0.56 eV, 64% of their mean size (0.10 eV without RPBE)", "signs": "agree"}, "rates": {"about": "By transition-state theory, at kT/h over the highest in free energy of the top and the two sides, with no tunnelling, diffusion or count of equivalent paths. Where two fragments meet, a constant is per site, and is to be multiplied by both coverages. The adsorbate's atoms vibrate harmonically on a rigid slab, with imaginary modes and those under 50 cm⁻¹ raised to that, which understates the entropy of what is loosely bound.", "°C": [200, 300, 400], "forward": {"rev-vdW-DF2_zero_point_change_to_the_top_eV": 0.0, "rev-vdW-DF2_prefactor_over_the_top_at_300_°C_per_s": "1.9e+12", "log10_rate_constant_per_s": {"rev-vdW-DF2": [9.9, 10.3, 10.6], "r²SCAN+rVV10": [9.2, 9.7, 10.1], "optB88-vdW": [10.0, 10.4, 10.7], "RPBE": [9.7, 10.1, 10.5], "range": [0.8, 0.7, 0.6], "range_without_RPBE": [0.8, 0.7, 0.6]}}, "backward": {"rev-vdW-DF2_zero_point_change_to_the_top_eV": -0.04, "rev-vdW-DF2_prefactor_over_the_top_at_300_°C_per_s": "1.1e+11", "log10_rate_constant_per_s": {"rev-vdW-DF2": [1.0, 2.7, 3.9], "r²SCAN+rVV10": [1.0, 2.7, 3.9], "optB88-vdW": [0.7, 2.5, 3.7], "RPBE": [-4.6, -1.9, 0.0], "range": [5.6, 4.6, 3.9], "range_without_RPBE": [0.3, 0.2, 0.2]}}, "from_the_gas": {"about": "Of an ideal gas that is trapped at every collision, and then either leaves or takes this step, on 15 sites a nm².", "collisions_per_site_and_s_at_10_Pa": [4600.0, 4200.0, 3800.0], "log10_chance_per_collision": {"rev-vdW-DF2": [0.0, 0.0, 0.0], "r²SCAN+rVV10": [0.0, 0.0, 0.0], "optB88-vdW": [0.0, 0.0, 0.0], "RPBE": [-7.2, -7.1, -7.0], "range": [7.2, 7.1, 7.0], "range_without_RPBE": [0.0, 0.0, 0.0]}}}, "in_rev-vdW-DF2": {"apart": {"Rh(acac)(cod)*": "Rh to 5 Rh; C to 1 Rh (×4); O to 1 Rh (×2); H to 1 Rh", "Rh(cod)*": "Rh to 5 Rh", "acac*": "O to 1 Rh (×2); C to 1 Rh (×2)"}, "along_the_path": {"before": {"eV_against_the_top_on_the_structures_mesh": -0.22, "parting_Rh1–O7_Å": 2.27, "bonded": "Rh to 5 Rh; O to 1 Rh (×2); C to 1 Rh (×2); C to 2 Rh; H to 1 Rh"}, "top": {"eV_against_the_top_on_the_structures_mesh": 0.0, "parting_Rh1–O7_Å": 3.16, "bonded": "Rh to 5 Rh; C to 1 Rh (×3); O to 2 Rh; O to 1 Rh; H to 1 Rh"}, "after": {"eV_against_the_top_on_the_structures_mesh": -0.01, "parting_Rh1–O7_Å": 3.3, "bonded": "Rh to 5 Rh; C to 1 Rh (×3); O to 2 Rh; O to 1 Rh; H to 1 Rh"}}, "at_the_top": {"bonds_to_the_slab_Å": {"Rh1–Rh(s)": [2.61, 2.62, 2.68, 2.71, 2.86], "C6–Rh(s)": [2.13], "O7–Rh(s)": [2.21, 2.36], "C8–Rh(s)": [2.21], "O15–Rh(s)": [2.07], "C18–Rh(s)": [2.12], "H19–Rh(s)": [1.95]}, "own_bonds_Å": {"C2–C6": 1.51, "C6–O7": 1.35, "C6–C8": 1.45, "C8–C10": 1.43, "C10–C11": 1.5, "C10–O15": 1.28, "Rh1–C16": 2.11, "C16–C18": 1.49, "C18–H19": 1.16, "C18–C20": 1.52, "C20–C23": 1.55, "Rh1–C26": 2.23, "C23–C26": 1.52, "Rh1–C28": 2.16, "C26–C28": 1.42, "C28–C30": 1.51, "C16–C33": 1.53, "C30–C33": 1.54}, "bader_charge_e": -0.6, "bader_charges_e": {"Rh1": 0.23, "C2": 0.02, "C6": 0.54, "O7": -0.99, "C8": -0.12, "C10": 0.79, "C11": -0.01, "O15": -1.07, "C16": -0.08, "C18": -0.13, "C20": 0.05, "C23": 0.04, "C26": -0.12, "C28": -0.08, "C30": 0.05, "C33": 0.04}, "work_function_eV": {"clean": 5.14, "with_it": 4.25}, "d_band_centre_of_the_bonded_atoms_when_clean_eV": -1.7, "largest_move_of_a_slab_atom_Å": 0.15, "wavenumbers_cm-1": "28i 54 71 78 92 96 107 130 136 141 149 182 194 199 214 218 254 261 274 291 296 307 321 345 372 383 417 468 497 505 506 538 577 619 630 660 748 768 794 806 809 834 841 854 898 900 941 949 964 972 974 989 992 1004 1028 1045 1069 1109 1121 1128 1162 1178 1191 1199 1202 1235 1237 1262 1289 1294 1315 1323 1328 1334 1341 1368 1398 1402 1407 1415 1421 1425 1430 1436 1441 1451 2294 2755 2775 2838 2878 2886 2903 2906 2924 2933 2965 2973 2985 2999 3010 3018 3046 3061 3070", "structure_Å": "Rh1 0.00 0.00 0.94; C2 3.24 -1.39 2.53; H3 3.99 -2.18 2.67; H4 2.83 -1.11 3.51; H5 2.42 -1.78 1.90; C6 3.85 -0.17 1.88; O7 3.00 0.81 1.53; C8 5.26 0.07 2.15; H9 5.79 -0.74 2.65; C10 5.93 1.33 2.15; C11 7.35 1.41 2.62; H12 7.65 0.55 3.23; H13 7.51 2.35 3.16; H14 7.99 1.45 1.71; O15 5.41 2.43 1.76; C16 -0.26 1.86 1.90; H17 0.25 2.59 1.24; C18 -1.74 2.02 1.82; H19 -1.99 3.15 1.76; C20 -2.53 1.40 2.97; H21 -2.09 1.76 3.92; H22 -3.56 1.78 2.94; C23 -2.58 -0.14 2.94; H24 -2.83 -0.50 3.96; H25 -3.41 -0.45 2.29; C26 -1.34 -0.90 2.48; H27 -1.57 -1.96 2.22; C28 -0.04 -0.69 2.99; H29 0.62 -1.56 3.01; C30 0.27 0.43 3.97; H31 -0.54 0.48 4.72; H32 1.18 0.19 4.53; C33 0.45 1.78 3.25; H34 1.52 1.93 3.05; H35 0.11 2.62 3.90; Rh(s) -0.02 1.33 -1.39; Rh(s) 0.53 -1.33 -1.35; Rh(s) 2.39 0.44 -0.57; Rh(s) -2.26 0.97 0.05; Rh(s) -1.68 -1.78 0.03; Rh(s) 4.89 -0.51 0.05; Rh(s) 4.22 2.22 0.08; Rh(s) -2.77 3.56 0.03"}}, "notes": ["Whatever has over nine atoms other than H is in a wider cell than the rest. Each energy is taken against its own cell's clean slab."], "run_times": ["a search for a fragment's poses with the learned potential PET-MAD (155 atoms): 2,779 s on 16 vCPUs (AMD EPYC).", "a search for a step's saddles with the learned potential PET-MAD, 2 runs (155 atoms): 2,497 to 3,881 s each on 16 vCPUs (Intel Xeon).", "rev-vdW-DF2 search for a saddle and its ends in our DFT code, with the learned potential PET-MAD choosing the steps, 3 runs (155 atoms): 1,809 to 12,329 s each on 16 vCPUs (AMD EPYC, Intel Xeon).", "rev-vdW-DF2 relaxation of a slab in our DFT code (120 atoms): 124 s on 16 vCPUs (AMD EPYC).", "rev-vdW-DF2 single point on a slab in our DFT code, with a search for lower electronic states, 3 runs (120 to 155 atoms): 92 to 942 s each on 16 vCPUs (AMD EPYC, Intel Xeon).", "r²SCAN+rVV10 single point on a slab in our DFT code, with a search for lower electronic states, 2 runs (120 to 155 atoms): 231 to 365 s each on 16 vCPUs (AMD EPYC).", "optB88-vdW single point on a slab in our DFT code, with a search for lower electronic states, 2 runs (120 to 155 atoms): 150 to 234 s each on 16 vCPUs (AMD EPYC).", "RPBE single point on a slab in our DFT code, with a search for lower electronic states, 2 runs (120 to 155 atoms): 76 to 101 s each on 16 vCPUs (AMD EPYC).", "searches for saddles and their ends with a learned potential, and not DFT (155 atoms): 30 s on one shared H100.", "rev-vdW-DF2 force constants of an adsorbate by finite differences in our DFT code, 6 runs (155 atoms): 1,869 to 2,955 s each on 16 vCPUs (AMD EPYC, Intel Xeon)."]}